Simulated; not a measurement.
{"formula": "NbMn4In", "space_group": "F-43m", "property": "altermagnetism and spin splitting", "method": {"name": "r²SCAN", "program": "dft", "known_error": "Its classing of a given order agreed with a second analysis for all 137 antiferromagnets in our tests, so it is as sure as the calculated order and structure."}, "notes": ["The remaining notes are on the crystal's structure and ground state.", "r²SCAN can give a metal moments that are too large, or that the real one lacks, and can choose the wrong order."], "caution": "The crystal's structure or ground state is in some doubt; see the notes after the results.", "values": {"is_altermagnet": false, "largest_spin_moment_within_a_sphere_μB": 2.84, "best_other_order_less_best_altermagnet_meV_per_magnetic_atom": -65}, "structure": {"cell": {"a": 7.077}, "sites": [["Nb", "4a", 0, 0, 0], ["Mn", "16e", 0.6244, 0.6244, 0.6244], ["In", "4c", 0.25, 0.25, 0.25]], "relaxed_in": "r²SCAN", "starting_structure": "a calculated one from the Alexandria database"}, "ground_state": {"method": "r²SCAN", "program": "dft", "energy_above_hull_meV_per_atom": 91, "magnetic_order": "antiferromagnetic"}, "notes_on_the_results": {"notes": ["In the calculated order, spins are opposed in 2/3 of the Mn–Mn pairs at 2.49 Å and in none at 2.51 Å. The real crystal's pattern can be another.", "It isn't an altermagnet, since a translation takes one spin's atoms to the other's, which makes the two spins' bands the same at every k-point. Of the orders that were searched, the best altermagnet lies 65 meV per Mn higher. That compares the best order of each sort on the structure and k-points of the search's rougher runs, and so leaves out what each gains by relaxing.", "The remaining notes are on the crystal's structure and ground state.", "In its magnetic order, a distortion shifts atoms by up to 0.03 Å, which is averaged out in the structure that is given."]}}